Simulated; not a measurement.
{"formula": "YTaRu2", "space_group": "Fm-3m", "property": "orbital make-up of the electronic states", "method": {"name": "r²SCAN, with Löwdin's projections of the states", "program": "our DFT code", "known_error": "In our tests on 61 crystals, our DFT code and VASP agreed within 0.05 eV on a centre and 1 point on a share nine times in ten, but another choice of orbitals often changes a share by 10 to 60% of itself, and typically moves a centre by 0.1 eV, or by 0.3 for an early metal's d and 0.7 for a metal's p."}, "notes": ["Our DFT code projects the states on free atoms' orbitals, made orthogonal by Löwdin's method, and our own script averages over energy, so counts and shares are approximate.", "A shell's centre is the mean energy of the middle 80% of its filled states, over all its element's atoms, and its marks are the means around their 10% and 90% points. Its count includes its share of the bonds, so a formally empty shell has one too.", "Energies are from the Fermi level, and states are counted down to −12 eV, or −17 for Y 4d and Ta 5d. A shell may have gaps between its marks, so its centre is a mean and needn't be a level. Weight in a distant band can pull a mark far out, and the centre too.", "Densities of states are of both spins, and are converged to about 5%, except beside narrow peaks and in dips. Those at the Fermi level are averaged over about 0.1 eV, so beside a steep edge they take in its tail.", "The rest of the states lies in shells that aren't named, such as most elements' outer s, or in no orbital, as between the atoms. Most metals' empty p shells aren't projected on, so their neighbours' counts and shares take in part of that weight.", "The d shell of Y is wide enough to take in part of the neighbours' states, so its weight in the filled states and at the Fermi level can be too high.", "These states are calculated without spin–orbit coupling, which would split Ta 5d."], "values": {"filled_shells": {"Y 4d": {"electrons_per_atom": 2.2, "centre_eV": -3.11, "lower_mark_eV": -4.9, "upper_mark_eV": -1.2}, "Ta 5d": {"electrons_per_atom": 3.6, "centre_eV": -2.97, "lower_mark_eV": -4.4, "upper_mark_eV": -1.0}, "Ru 4d": {"electrons_per_atom": 7.4, "centre_eV": -2.81, "lower_mark_eV": -4.3, "upper_mark_eV": -1.4}}, "states_at_the_fermi_level_per_eV_per_atom": 0.14, "mean_states_per_eV_per_atom_in_ranges_from_the_fermi_level": {"−1.5 to 0 eV": 0.51, "−0.3 to 0 eV": 0.16, "0 to 0.3 eV": 0.25, "0 to 1.5 eV": 1.01}, "shares_at_the_fermi_level_percent": {"Ru 4d": 52, "Ta 5d": 24, "Y 4d": 10, "the rest": 13}, "states_at_the_fermi_level_per_eV_per_atom_of_its_element": {"Y 4d": 0.059, "Ta 5d": 0.14, "Ru 4d": 0.15}}, "structure": {"cell": {"a": 6.511}, "sites": [["Y", "4a", 0, 0, 0], ["Ta", "4b", 0.5, 0.5, 0.5], ["Ru", "8c", 0.25, 0.25, 0.25]], "relaxed_in": "r²SCAN", "starting_structure": "a calculated one from the Materials Project"}, "ground_state": {"method": "r²SCAN", "program": "our DFT code", "energy_above_hull_meV_per_atom": 87, "magnetic_order": "none"}, "notes_on_the_results": {"notes": ["Within 1.5 eV of the Fermi level the density of states, per eV and atom and averaged over about 0.1 eV, is highest (1.51) at the upper end of that range. Within 1.5 eV of the Fermi level it is lowest (0.11) at −0.05 eV.", "The remaining notes are on the crystal's structure and ground state.", "The crystal lies 87 meV per atom above another structure of this formula, one from OQMD in space group P4/mmm."]}, "run_times": {"this_property": ["Our DFT code, r²SCAN single point with density of states (4 atoms, 10×10×10 k-mesh, 18×18×18 k-mesh for the density of states): 12 s on 4 vCPUs (AMD EPYC)."]}}